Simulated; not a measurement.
{"fragment": "ZnCl", "formula": "ZnCl", "face": "Ru(0001)", "about": "Part of a network of reactions for the thermal atomic layer deposition of Ru on itself. The slab was cut from the crystal at rev-vdW-DF2's lattice (a = 2.711, c = 4.276 Å), and is 6.4 Å thick, with its lowest 50% of atoms held. In rev-vdW-DF2's tests of this slab with Cl, CO and an adatom, a finer k-mesh than the energies' moved an energy of adsorption by up to 0.01 eV (0.5%), a wider cell (where the site was the same) by 0.01 eV (0.6%), and more held layers by 0.07 eV (3.3%), where the percentages are of those energies' mean size.", "method": "Plane-wave PAW DFT. rev-vdW-DF2 made the structures and vibrations, from starts that learned potentials proposed, and r²SCAN+rVV10, optB88-vdW and RPBE are single points on those structures. optB88-vdW is close kin to rev-vdW-DF2, so their agreement shows little, and RPBE has no dispersion, so it binds large fragments too weakly. A star marks what is adsorbed. Each fragment is alone in its cell on a clean face, where a film that grows is crowded and rough. Energies are electronic, with no zero-point energy unless they say so. The slab is Ru64, with its lowest 32 atoms held, in a cell of 1.02 nm² by 25 Å, with a dipole correction. Its k-mesh is 2×2 shifted for structures and 3×3 shifted for energies, which are extrapolated from a Gaussian smearing of 0.2 eV. Each energy had a search for lower electronic states. rev-vdW-DF2's also tested for a magnet, and the other methods have spin only where it found one. Free molecules and solids were relaxed in rev-vdW-DF2 too, in cells and meshes of their own, and each method has one cutoff for them and the slab. Atoms count as bonded within 1.22 times the sum of their covalent radii plus 0.1 Å, and hollows of different stacking aren't told apart. Wavenumbers are with the slab held still, so by the reduced mass the stretch of a bond to one of its atoms is too low, by up to about half where that atom is much the lighter.", "search": "The learned potential PET-MAD relaxed 40 starts, which were made by docking it at random sites. It then tried 16 changes to the lowest. Another learned potential relaxed 48 more starts. DFT relaxed 5 of the proposed structures.", "known_errors": ["Against 9 binding energies of H, O and small molecules on Ru, Rh and Ir, derived from measurements, the mean absolute error was 0.33 eV (29% of the mean size) in rev-vdW-DF2, 0.49 (43%) in r²SCAN+rVV10, 0.33 (29%) in optB88-vdW and 0.29 (25%) in RPBE. In rev-vdW-DF2, all of them were too strong. RPBE's error is mostly that of NH₃ and two alkanes, which it binds too weakly or not at all. In rev-vdW-DF2, 7 differences between them of over 0.2 eV (0.61 on average) were 25% off, and 100% had the right sign. So rev-vdW-DF2 missed our pass mark (0.2 eV and 25%, with differences under 50% off and 85% right in sign). Trends between faces are barely tested. No measured case had a halogen, a precursor or a large ligand, or was on Mo or a compound.", "In all 26 whole reactions that were checked against tabulated enthalpies (of metal halides, carbonyls and RuO₄), all four methods put the way from the gaseous precursor to the film too far uphill, by a mean 1.6 to 1.9 eV a molecule (47% to 57% of the mean size). Their spread doesn't show this error, and how it's shared among the steps is unknown.", "A random 75 early fragments were searched again, about three times as hard and from another seed. In rev-vdW-DF2 that found a state over 0.1 eV lower (3% of a mean formation energy) in 6 of them, by at most 0.8 eV. The larger ones among them had had about 50 to 65 starts on PET-MAD, where later ones have 112."], "first_starts_that_became_something_else_on_PET-MAD": {"Zn* + Cl*": 19}, "formation_energy_eV": {"reaction": "Zn(solid) + HCl(g) → ZnCl* + 0.5 H2(g)", "rev-vdW-DF2": -1.65, "r²SCAN+rVV10": -1.72, "optB88-vdW": -1.71, "RPBE": -1.52, "range": "0.20 eV, 12% of their mean size (0.07 eV without RPBE)", "signs": "agree"}, "in_rev-vdW-DF2": {"bonded": "Zn to 3 Ru", "bonds_to_the_slab_Å": {"Zn1–Ru(s)": [2.67, 2.67, 2.67]}, "own_bonds_Å": {"Zn1–Cl2": 2.12}, "bader_charge_e": 0.01, "bader_charges_e": {"Zn1": 0.55, "Cl2": -0.54}, "work_function_eV": {"clean": 5.3, "with_it": 6.12}, "d_band_centre_of_the_bonded_atoms_when_clean_eV": -1.46, "largest_move_of_a_slab_atom_Å": 0.02, "wavenumbers_cm-1": "32 32 54 55 129 401", "structure_Å": "Zn1 0.00 0.00 2.16; Cl2 0.00 0.00 4.28; Ru(s) 0.00 -1.58 0.00; Ru(s) -1.36 0.79 0.01; Ru(s) 1.37 0.79 0.00"}, "doubts": ["Some of these results are doubtful; see the notes after them."], "notes_on_the_results": {"doubts": ["In DFT 2 of its 5 starts didn't stay whole, and the lowest of those became Zn* + Cl*, so this minimum may be a high and short-lived one, whose energy is no guide to how strongly the face binds it."]}, "run_times": ["a search for a fragment's poses with the learned potential PET-MAD (66 atoms): 200 s on 16 vCPUs (Intel Xeon).", "relaxations with a learned potential, and not DFT (66 atoms): 6 s on one shared H100.", "rev-vdW-DF2 relaxation of a slab, 6 runs (64 to 66 atoms): 29 to 235 s each on 16 vCPUs (AMD EPYC, Intel Xeon).", "rev-vdW-DF2 single point on a slab, with a search for lower electronic states, 3 runs (64 to 66 atoms): 18 to 489 s each on 16 vCPUs (AMD EPYC, Intel Xeon).", "r²SCAN+rVV10 single point on a slab, with a search for lower electronic states, 2 runs (64 to 66 atoms): 115 to 126 s each on 16 vCPUs (AMD EPYC).", "optB88-vdW single point on a slab, with a search for lower electronic states, 2 runs (64 to 66 atoms): 35 to 144 s each on 16 vCPUs (AMD EPYC, Intel Xeon).", "RPBE single point on a slab, with a search for lower electronic states, 2 runs (64 to 66 atoms): 31 to 71 s each on 16 vCPUs (AMD EPYC, Intel Xeon).", "rev-vdW-DF2 force constants of an adsorbate by finite differences in the DFT code (66 atoms): 173 s on 16 vCPUs (AMD EPYC)."]}